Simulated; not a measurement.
{"formula": "GdOBr", "space_group": "P4/nmm", "property": "lattice thermal conductivity", "of": {"temperature_K": 600}, "method": {"name": "the phonons' Boltzmann equation with three-phonon, four-phonon and isotope scattering but none by spins, and wave-like tunnelling between branches, on forces from r²SCAN+rVV10", "program": "The DFT code, phono3py 4.13 and FourPhonon 1.3, with our own scripts for the force constants", "known_error": "In our test of r²SCAN+rVV10 near 300 K on 14 crystals of layers or chains, and none of molecules, it was typically a factor of 1.4 from the measured value, and mostly too high. None of those was a metal or a magnet, or held hydrogen."}, "notes": ["The crystal is taken as perfectly ordered, and any mixing of its elements on one kind of site, as in a solid solution, would usually lower the conductivity, and greatly if their masses differ widely.", "The conductivity is a mean over directions, for the perfect lattice as it is at 0 K, whether or not that survives to this temperature.", "The force constants were fitted to the forces in 108 randomly displaced supercells, with Born charges found by perturbation theory with PBEsol, on the crystal as relaxed in that.", "Across weak bonds the value is the least sure: in three layered crystals, other random supercells moved it by 11 to 24%, and the ratio of the best direction to the worst by up to 37%.", "The forces are those of the antiferromagnetic state that was calculated, at 0 K. Heat that the spins carry is left out, and so is their scattering of phonons. That scattering would lower the lattice's part, above all where the spins are disordered. In our test at 300 K, MnF₂, MnO and MnTe, and NiO and Fe₂O₃ with a U, came out at 0.7 to 1.4 times their measured conductivities, but Cr₂O₃ at 3.4 times.", "The strongest bonds set the cubic forces' share, which says little of a loosely held atom.", "The carriers' medians are weighted by the heat that each mode carries, and that of the free path needn't be the product of the other two. These medians follow whichever modes still carry the heat, so more scattering can raise them.", "The carriers' speed along a direction is only its part that way, and the figures that name no direction are of the mean.", "Branches are counted from the lowest at each wavevector.", "The phonons' mesh has 2,023 wavevectors, and a listed mode's share of the heat is that of all its equivalent wavevectors together. The modes nearest Γ also stand for the longer waves that the mesh misses, so their shares, and those of the lowest frequencies, depend on the mesh. The four-phonon rates are sampled at random, so the lifetime and share of a mode that is scattered mostly that way can be far off.", "Tunnelling between branches is in the conductivity, and is left out of the shares of the heat and of the medians.", "The heat capacity and the diffusivity too are the vibrations' alone.", "Wavevectors q are in the reciprocal axes of the conventional cell.", "The remaining notes are on the crystal's structure and ground state.", "The gap in r²SCAN+rVV10 is typically 20 to 30% too narrow, by our tests.", "r²SCAN+rVV10 can choose the wrong magnetic order, or give one to a crystal that really has none."], "structure": {"origin_choice": 2, "cell": {"a": 3.883, "c": 8.094}, "sites": [["Gd", "2c", 0.25, 0.25, 0.1434], ["O", "2a", 0.75, 0.25, 0], ["Br", "2c", 0.25, 0.25, 0.6596]], "relaxed_in": "r²SCAN+rVV10", "starting_structure": "a calculated one from the Materials Project"}, "values": {"conductivity_W_per_m_K": 3.3, "conductivity_by_axis_W_per_m_K": {"a": 4.6, "b": 4.6, "c": 0.62}, "isotopically_pure_conductivity_W_per_m_K": 3.3, "conductivity_in_100_nm_grains_W_per_m_K": 2.8, "conductivity_by_axis_within_one_100_nm_grain_W_per_m_K": {"a": 4.0, "b": 4.0, "c": 0.56}, "frequency_below_which_heat_is_carried_in_100_nm_grains_cm-1": {"50%": 77, "90%": 427}, "percent_of_heat_by_the_lowest_three_branches_in_100_nm_grains": 57, "lattice_thermal_diffusivity_mm2_per_s": 1.7, "isochoric_heat_capacity_MJ_per_m3_K": 1.96, "heat_carriers": {"median_free_path_nm": 9.1, "median_speed_km_per_s": 2.5, "median_lifetime_ps": 3.8, "percent_of_heat_capacity_that_carries_half_the_heat": 4.8}, "heat_carriers_along_the_best_direction": {"median_speed_km_per_s": 2.1, "median_lifetime_ps": 3.8, "percent_of_heat_capacity_that_carries_half_the_heat": 3.1}, "heat_carriers_along_the_worst_direction": {"median_speed_km_per_s": 0.86, "median_lifetime_ps": 3.7, "percent_of_heat_capacity_that_carries_half_the_heat": 1.7}, "frequency_below_which_heat_is_carried_cm-1": {"50%": 68, "90%": 417}, "percent_of_heat_by_frequency_cm-1": {"0 to 50": 31, "50 to 100": 34, "100 to 150": 9, "150 to 200": 3, "200 to 250": 0, "250 to 300": 0, "300 to 350": 1, "350 to 400": 8, "400 to 450": 8, "450 to 500": 2, "over 500": 3}, "percent_of_heat_by_branch": {"1": 20, "2": 21, "3": 21, "4": 3, "5": 2, "6": 1, "7 to 18": 32}, "modes_that_carry_the_most_heat": [{"branch": 3, "at": "q = (1/17, 0, 0)", "equivalent_wavevectors": 4, "frequency_cm-1": 23, "speed_km_per_s": 4.5, "lifetime_ps": 38, "percent_of_heat": 2.9}, {"branch": 3, "at": "q = (1/17, 0, 1/7)", "equivalent_wavevectors": 8, "frequency_cm-1": 27, "speed_km_per_s": 4.0, "lifetime_ps": 14, "percent_of_heat": 1.6}, {"branch": 2, "at": "q = (1/17, 1/17, 0)", "equivalent_wavevectors": 4, "frequency_cm-1": 20, "speed_km_per_s": 2.8, "lifetime_ps": 48, "percent_of_heat": 1.2}, {"branch": 3, "at": "q = (2/17, 1/17, 1/7)", "equivalent_wavevectors": 16, "frequency_cm-1": 51, "speed_km_per_s": 3.7, "lifetime_ps": 6.7, "percent_of_heat": 1.0}, {"branch": 2, "at": "q = (1/17, 0, 0)", "equivalent_wavevectors": 4, "frequency_cm-1": 14, "speed_km_per_s": 2.8, "lifetime_ps": 32, "percent_of_heat": 0.9}, {"branch": 2, "at": "q = (2/17, 1/17, 1/7)", "equivalent_wavevectors": 16, "frequency_cm-1": 33, "speed_km_per_s": 2.6, "lifetime_ps": 13, "percent_of_heat": 0.9}, {"branch": 2, "at": "q = (1/17, 1/17, 1/7)", "equivalent_wavevectors": 8, "frequency_cm-1": 23, "speed_km_per_s": 2.6, "lifetime_ps": 22, "percent_of_heat": 0.9}, {"branch": 3, "at": "q = (2/17, 1/17, 3/7)", "equivalent_wavevectors": 16, "frequency_cm-1": 54, "speed_km_per_s": 3.1, "lifetime_ps": 8.7, "percent_of_heat": 0.9}], "heat_capacity_weighted_anharmonic_linewidth_percent_of_frequency": 3.2, "cubic_forces_at_classical_thermal_displacements_percent_of_harmonic": 20, "four_phonon_percent_of_heat_carrying_phonons_scattering": 16, "tunnelling_percent_of_conductivity": 5}, "ground_state": {"method": "r²SCAN+rVV10", "program": "dft", "energy_above_hull_meV_per_atom": 0, "magnetic_order": "antiferromagnetic"}, "notes_on_the_results": {"notes": ["The conductivity would be 28% higher without four-phonon scattering, and 6% lower in the relaxation-time approximation.", "Our own correction for the longest sound waves, which phono3py's mesh samples poorly, gives 4% of the conductivity.", "The grains' walls are taken to scatter every phonon. The conductivity in grains includes 0.15 W/(m K) of tunnelling, which was calculated again with the walls' scattering added to the modes' widths. The values by axis within one grain include tunnelling.", "Tunnelling isn't calculated again for the mean values without four-phonon scattering and with one isotope of each element, but is held at 0.15 W/(m K).", "By the fitted force constants, the lowest optical mode at Γ is 82 cm⁻¹, moving the atoms mostly perpendicular to c, with 68% of its kinetic energy on Br and 30% on Gd; and the lowest mode of the waves that double the cell, at Z, is 27 cm⁻¹, moving the atoms mostly perpendicular to c, with 76% of its kinetic energy on Gd and 17% on Br. Under 40 cm⁻¹ the fit can be off by tens of cm⁻¹, and can hide a weak instability. A mode can be low because its atoms are heavy, so these shares needn't show which atom is held most loosely.", "A separate calculation of its harmonic spectrum, by frozen waves, found no imaginary mode at its own wavevectors."]}, "run_times": {"this_property": ["Drawing of randomly displaced supercells: 1 s on 4 vCPUs (AMD EPYC).", "r²SCAN+rVV10 single point, 100 runs (spin-polarised): from 8 s (24 atoms, 2×2×2 k-mesh) to 23 s (30 atoms, 2×2×2 k-mesh) on 16 vCPUs (AMD EPYC), summing to 24 min.", "r²SCAN+rVV10 single point, 12 runs (18 atoms, 12 k-points, spin-polarised): 16 to 27 s each on 4 vCPUs (AMD EPYC), summing to 4.1 min.", "PBEsol single point (6 atoms, 72 k-points, spin-polarised): 8 s on 4 vCPUs (AMD EPYC).", "PBEsol relaxation, 2 runs (6 atoms, spin-polarised): 12 s (72 k-points, 9 steps) and 18 s (294 k-points, 2 steps) on 4 vCPUs (AMD EPYC).", "PBEsol single point with band energies, 2 runs (6 atoms, 294 k-points, spin-polarised): 12 s (bands at 3 k-points) and 22 s (bands at 69 k-points) on 4 vCPUs (AMD EPYC).", "PBEsol DFPT permittivity and Born charges with their ground state (6 atoms, 128 k-points, 128-point k-mesh for the field's response in a reduced basis, 480-point k-mesh for the sum of the electric susceptibility, spin-polarised): 2.2 min on 4 vCPUs (AMD EPYC).", "phono3py and FourPhonon, phonon Boltzmann transport with three-phonon scattering and randomly sampled four-phonon processes, after a fit of force constants to given forces (6 atoms, 2,023 three-phonon q-points): 3.7 min on 16 vCPUs (Intel Xeon).", "Together these used 7.8 vCPU-hours."]}}